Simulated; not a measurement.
{"material": "amorphous B₆₆N₂₅Si₉ at 2.382 g/cm³", "family": "covalent amorphous films", "design": {"base": "B", "second": "Si", "second_percent": 9, "third": "N", "third_percent": 25, "fourth": null, "fourth_percent": 0, "packing": 83}, "nominal_atomic_percent": {"B": 66.0, "N": 25.0, "Si": 9.0}, "method": "One cell of this glass, which learned potentials quenched from the melt and DFT then relaxed. One cell's values scatter about the glass's. Springs hindered gas molecules from forming while it was hot, and where there is Si they also hinder any O from bonding to C or H. The density is an input. So fast a quench leaves far more dangling bonds than a real film has, and the composition may really crystallise or unmix. VASP then calculated the cells in r²SCAN+rVV10 at one k-point, without spin. A cell counts as relaxed if no force is over 0.15 eV/Å. A learned potential proposes how the ions follow a strain or a field, and directions in which it slides are pinned. That can leave one cell's modulus a fifth too high. The moduli are Voigt's averages, an upper bound. Neighbours are counted within 0.4 Å of the sum of their covalent radii but not across four-membered rings, and their means are over the atoms other than hydrogen. The mean bond length averages each kind of bond's median, and leaves out bonds to hydrogen. The formation energy is from the elements' crystals and molecules, whose runs had their own cutoff and k-meshes, with no correction. The electrons' responses are plain r²SCAN's. The spectrum is of independent electrons on a finer mesh, with the empty bands raised by HSE06's shift. The index is at 633 nm, from ε∞ in a finite field, with that spectrum's dispersion. A defect's absorption can pull a cell's index below √ε∞.", "check_against_measurements": {"summary": "Against measurements on deposited films, at their measured densities, this method's mean error, and its root-mean-square error in a change, were: Young's modulus 15% high and 31% (9 cases, and 4 with no value); index 31% high and 76% (10 cases, and 7 with no value); dielectric constant κ 4% low and 23% (13 cases, and 1 with no value). Over amorphous materials of all sorts, they were 1% high and 2% for 50 bond lengths, and 1% high and 13% for 53 coordination numbers. The index did no better than predicting no change. No formation energy or thermal conductivity was compared.", "properties": {"Young's modulus": {"bar": "missed, with an error in a change of 31%, against a bar of 22% and 143% for predicting no change", "least_change_taken_as_resolved": "37%"}, "dielectric constant κ": {"bar": "missed, with an error in a change of 23%, against a bar of 15% and 40% for predicting no change", "least_change_taken_as_resolved": "27%"}, "mean bond length": {"bar": "missed, with an error in a change of 2.7% among films, against a bar of 2% and 22% for predicting no change", "least_change_taken_as_resolved": "4%"}, "mean coordination number": {"bar": "missed, with an error in a change of 13% (15% among films), against a bar of 10% and 69% for predicting no change", "least_change_taken_as_resolved": "17%"}}, "failed": {"refractive index": "an error in a change of 76%, against a bar of 3.5% and 18% for predicting no change"}}, "atoms_in_the_cell": {"B": 65, "N": 25, "Si": 9}, "density_g_per_cm3": 2.382, "youngs_modulus_gpa": 247.338, "mean_coordination": 4.162, "mean_bond_length_angstrom": 1.695, "formation_energy_ev_per_atom": -0.246, "pressure_gpa": -0.113, "bulk_modulus_gpa": 161.793, "shear_modulus_gpa": 99.315, "failures": [], "structure_from_the_learned_potential": {"cubic_cell_side_angstrom": 9.691, "positions_angstrom": {"B": [[8.364, 1.751, 6.223], [1.176, 1.862, 8.312], [9.238, 7.416, 4.45], [8.121, 8.841, 4.467], [1.514, 8.584, 8.687], [2.992, 3.504, 8.936], [1.381, 0.266, 7.67], [2.492, 3.076, 2.375], [4.969, 2.378, 3.853], [1.499, 5.919, 1.983], [7.673, 4.245, 1.534], [5.443, 5.214, 3.309], [8.999, 0.42, 5.441], [6.196, 1.138, 7.862], [4.282, 4.228, 1.374], [7.619, 5.538, 3.651], [2.93, 5.115, 7.066], [5.143, 8.104, 6.697], [4.773, 5.637, 6.026], [0.723, 7.55, 5.837], [0.888, 0.684, 4.682], [6.276, 0.056, 9.294], [3.315, 8.324, 4.396], [6.446, 9.048, 4.155], [1.828, 2.186, 1.046], [4.95, 3.952, 4.344], [7.013, 6.733, 6.754], [3.027, 9.119, 7.914], [2.227, 9.593, 3.882], [0.691, 9.36, 6.198], [0.683, 1.096, 1.575], [0.914, 3.757, 2.198], [0.551, 8.974, 1.545], [1.528, 8.024, 0.594], [7.723, 8.162, 7.246], [7.99, 2.969, 8.992], [8.983, 0.469, 3.695], [3.452, 3.14, 3.721], [9.306, 5.459, 0.368], [8.283, 5.25, 7.887], [7.629, 9.687, 0.612], [5.367, 0.758, 4.022], [6.635, 0.546, 2.854], [7.685, 7.01, 1.263], [9.321, 2.174, 8.055], [9.25, 8.56, 3.055], [9.528, 0.483, 8.605], [4.113, 2.689, 2.113], [8.45, 1.676, 1.418], [6.275, 7.618, 3.304], [7.965, 1.426, 7.861], [9.241, 0.326, 0.575], [3.811, 0.069, 3.583], [0.292, 5.104, 3.778], [4.609, 3.276, 6.974], [0.814, 0.133, 2.994], [3.672, 8.785, 6.183], [2.03, 8.659, 5.424], [6.238, 9.046, 7.686], [6.21, 9.192, 1.36], [7.809, 9.363, 8.408], [4.851, 9.036, 4.878], [8.861, 8.377, 5.98], [8.65, 8.4, 1.349], [5.198, 6.662, 1.235]], "N": [[5.018, 1.92, 7.292], [5.357, 4.213, 6.01], [4.575, 7.016, 9.687], [7.417, 4.219, 2.953], [9.362, 5.831, 8.64], [2.087, 2.495, 9.339], [3.584, 4.459, 0.165], [7.988, 3.004, 0.77], [1.573, 5.805, 3.415], [6.397, 6.264, 3.778], [0.669, 4.912, 1.265], [7.935, 5.621, 0.986], [7.993, 1.431, 2.915], [7.832, 5.604, 6.527], [5.576, 6.729, 6.477], [2.314, 5.949, 8.052], [8.893, 5.97, 4.08], [3.324, 5.646, 5.772], [6.207, 7.647, 1.773], [7.48, 4.049, 8.161], [0.162, 3.676, 3.474], [7.883, 2.896, 5.467], [4.913, 5.417, 1.968], [3.383, 3.807, 7.509], [2.148, 6.83, 1.052]], "Si": [[4.713, 0.8, 1.991], [3.127, 6.075, 9.524], [8.258, 2.984, 3.772], [3.518, 1.053, 6.808], [2.384, 6.632, 4.703], [4.655, 8.595, 8.956], [7.092, 4.07, 6.453], [0.877, 6.885, 7.789], [2.56, 1.765, 4.796]]}}, "structure_relaxed_by_dft": {"cubic_cell_side_angstrom": 9.691, "positions_angstrom": {"B": [[8.357, 1.777, 6.238], [1.139, 1.787, 8.398], [9.285, 7.463, 4.413], [8.119, 8.902, 4.488], [1.604, 8.567, 8.701], [3.001, 3.459, 8.901], [1.433, 0.333, 7.633], [2.482, 3.091, 2.387], [5.041, 2.372, 3.81], [1.503, 5.911, 1.956], [7.639, 4.337, 1.572], [5.629, 5.089, 3.222], [9.045, 0.448, 5.462], [6.148, 1.311, 8.062], [4.329, 4.154, 1.309], [7.622, 5.634, 3.694], [2.908, 5.054, 7.053], [5.12, 7.964, 6.716], [4.769, 5.555, 5.937], [0.77, 7.55, 5.867], [0.822, 0.853, 4.646], [6.302, 0.036, 9.218], [3.319, 8.287, 4.387], [6.453, 9.071, 4.125], [1.901, 2.167, 1.044], [5.017, 3.901, 4.309], [7.015, 6.715, 6.603], [3.035, 9.102, 7.946], [2.182, 9.603, 4.047], [0.761, 9.382, 6.175], [0.634, 1.183, 1.608], [0.897, 3.75, 2.225], [0.551, 9.057, 1.589], [1.552, 8.086, 0.623], [7.747, 8.146, 7.11], [8.046, 3.121, 9.054], [8.964, 0.52, 3.702], [3.489, 3.118, 3.702], [9.315, 5.478, 0.386], [8.267, 5.311, 7.903], [7.564, 0.078, 0.711], [5.34, 0.752, 3.981], [6.611, 0.599, 2.808], [7.642, 7.066, 1.29], [9.23, 2.214, 8.277], [9.289, 8.606, 3.092], [9.356, 0.519, 8.591], [4.07, 2.637, 2.06], [8.49, 1.774, 1.475], [6.227, 7.628, 3.271], [7.908, 1.423, 7.865], [9.18, 0.372, 0.596], [3.779, 0.071, 3.632], [0.265, 5.137, 3.758], [4.606, 3.225, 6.921], [0.823, 0.16, 3.044], [3.776, 8.705, 6.181], [2.134, 8.568, 5.549], [6.353, 8.644, 7.825], [6.072, 9.138, 1.271], [7.821, 9.367, 8.241], [4.854, 9.033, 4.836], [8.925, 8.37, 5.925], [8.594, 8.477, 1.429], [5.222, 6.56, 1.173]], "N": [[5.016, 1.866, 7.306], [5.37, 4.151, 5.979], [4.553, 6.955, 9.654], [7.323, 4.31, 3.012], [9.334, 5.908, 8.661], [2.09, 2.461, 9.333], [3.588, 4.415, 0.13], [7.973, 3.106, 0.835], [1.573, 5.782, 3.393], [6.388, 6.303, 3.763], [0.686, 4.893, 1.259], [7.949, 5.691, 1.011], [7.956, 1.485, 2.94], [7.867, 5.606, 6.503], [5.583, 6.65, 6.36], [2.27, 5.858, 8.048], [8.913, 6.037, 4.078], [3.306, 5.602, 5.764], [6.182, 7.605, 1.712], [7.426, 4.137, 8.211], [0.086, 3.709, 3.467], [7.905, 2.926, 5.502], [5.034, 5.31, 1.873], [3.398, 3.751, 7.475], [2.131, 6.842, 1.042]], "Si": [[4.643, 0.732, 1.969], [3.098, 6.021, 9.523], [8.2, 3.042, 3.795], [3.552, 0.953, 6.793], [2.414, 6.597, 4.656], [4.659, 8.523, 8.946], [7.095, 4.078, 6.492], [0.904, 6.891, 7.8], [2.571, 1.792, 4.838]]}}, "run_times": ["melt and quenches on learned NEPs in LAMMPS, and an anneal on PET-MAD-S 1.6, 6 runs (99 to 101 atoms): 4,266 to 5,159 s each on 4 vCPUs (AMD EPYC, Intel Xeon).", "r²SCAN+rVV10 relaxation in VASP, 5 runs (99 to 101 atoms): 422 to 912 s each on 16 vCPUs (AMD EPYC, Intel Xeon).", "r²SCAN response to a field in VASP, 3 runs (99 to 101 atoms): 1,194 to 1,526 s each on 16 vCPUs (AMD EPYC).", "r²SCAN+rVV10 force constants in VASP, 2 runs (99 to 101 atoms): 439 to 562 s each on 16 vCPUs (AMD EPYC).", "r²SCAN+rVV10 elastic constants in VASP, 5 runs (99 to 101 atoms): 662 to 980 s each on 16 vCPUs (AMD EPYC, Intel Xeon).", "HSE06 levels in VASP, 3 runs (99 to 101 atoms): 66 to 72 s each on 16 vCPUs (AMD EPYC).", "r²SCAN optical spectrum in VASP, 3 runs (99 to 101 atoms): 270 to 364 s each on 16 vCPUs (AMD EPYC, Intel Xeon).", "a step, with no result: 4,136 s on 16 vCPUs (AMD EPYC)."]}